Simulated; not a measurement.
{"formula": "Ti2NbBi", "space_group": "P4/mmm", "property": "plasma frequency and Fermi velocity", "method": {"name": "r²SCAN", "program": "The DFT code and BoltzTraP2 26.3.1", "known_error": "In our tests on 28 metals, its plasma frequencies missed the measured ones by 13% in the median and were mostly too high, most of all in the magnets Fe and FeSn, at 1.7 and 2.6 times the measured."}, "notes": ["BoltzTraP2 interpolated the bands from 252 irreducible k-points. The sums over the Fermi surface are at 300 K, without spin–orbit coupling. The plasma frequency is Drude's, unscreened. All electrons are taken to have one mean free path λ, which isn't calculated. Correlations that make electrons heavier are left out."], "values": {"plasma_frequency_eV": 3.87, "rms_fermi_velocity_1e5_m_per_s": 3.83, "resistivity_times_mean_free_path_1e-16_ohm_m2": 13.7, "lowest_plasma_frequency_eV": 3.44, "highest_plasma_frequency_eV": 4.6, "resistivity_times_mean_free_path_along_best_axis_1e-16_ohm_m2": 9.75, "resistivity_times_mean_free_path_along_worst_axis_1e-16_ohm_m2": 17.1}, "structure": {"cell": {"a": 3.524, "c": 6.101}, "sites": [["Ti", "2g", 0, 0, 0.2335], ["Nb", "1c", 0.5, 0.5, 0], ["Bi", "1d", 0.5, 0.5, 0.5]], "relaxed_in": "r²SCAN", "starting_structure": "a calculated one from the Open Quantum Materials Database"}, "ground_state": {"method": "r²SCAN", "program": "dft", "energy_above_hull_meV_per_atom": 19, "magnetic_order": "none"}, "notes_on_the_results": {"notes": ["The plasma frequency is 3.44 eV in the ab plane and 4.60 along c, with a root mean square of 3.87. On their own k-mesh, these sums have 0.74 states per eV and atom at the Fermi level.", "The resistivity times λ is 17.1 × 10⁻¹⁶ Ω m² in the ab plane and 9.75 along c, with a harmonic mean of 13.7."]}, "run_times": {"this_property": ["r²SCAN single point with band energies, 2 runs (4 atoms, 576 k-points): 5 s (bands at 105 k-points) and 7 s (bands at 252 k-points) on 4 vCPUs.", "r²SCAN single point with band energies (4 atoms, 576 k-points, bands at 320 k-points): 3 s on one H100 GPU.", "BoltzTraP2, band interpolation and Boltzmann transport, 2 runs (4 atoms, 4 bands): 3 s (105 irreducible k-points) and 3 s (252 irreducible k-points) on 4 vCPUs (AMD EPYC).", "Together these used 72 vCPU-seconds and 3 s of an H100."]}}